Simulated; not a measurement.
{"material": "amorphous SiO₂/largely crystalline HfO₂ with an oxide layer of 50% La and 50% Na", "family": "dipole layers between amorphous silica and largely crystalline hafnia", "design": {"dopant": "Na", "codopant": "La", "share": 50}, "added_cations_1e14_per_cm2": {"La": 3.63, "Na": 3.63}, "method": "Learned potentials made this structure. NEP89 quenched the two films, and PET-MAD relaxed them, and then, with every mass set to 25 u, melted the middle of the stack at 5000 K, held it at 3200 K for 4.5 ps, cooled it to 1400 K in 9 ps and then to 100 K, and relaxed it. r²SCAN at 500 eV (PAW, Γ point, dipole correction) then relaxed it for up to 12 steps, towards 0.12 eV/Å. Atoms tagged 0 stayed where the potentials put them, and those tagged 2 moved as one body. The undoped stacks' and crystalline oxides' values were calculated beforehand in the DFT code, with the same PAW files. A threshold shift is the vacuum step of a blank, which is the same stack with a layer of HfO₂, less this stack's.", "check_against_measurements": "This method missed its check: for six elements, differences between mean shifts were 0.32 V off, where 0.25 was allowed and predicting no change gives 0.44. That supports a large change's direction, and not its size. The other quantities are unchecked. No measured shift was compared for Na.", "limits": "There is no silicon channel, gate metal or fixed charge, and the layer was put at the interface by hand. The potentials have no explicit long-range electrostatics. PET-MAD's energies favour large dipoles more than r²SCAN's do, so it probably exaggerates differences between layers. The slab's free faces can set its gap. The melt's height is fixed by an assumed volume for each oxide, which the added thickness mostly repeats.", "note": "This is one small glass. Its step scatters from glass to glass by 0.6 to 1.2 V, depending on the layer, so only the mean of many is a prediction. A state's shares are as the DFT code divides it among the atoms, and another division would give other shares.", "zero_of_the_shifts": "The blank only adds HfO₂ to HfO₂, which should shift nothing, yet its vacuum step lies 0.26 ± 0.05 V from that of the stack with no layer, for an unknown cause. So the zero of these shifts is unsure by about that much, and those from the blank were mostly more negative than the measured ones.", "threshold_shift_of_all_cells_V": {"mean": -1.167, "standard_error": 0.083, "cells": 125, "mean_from_the_stack_with_no_layer": -0.897}, "r2SCAN": {"vacuum_step_hafnia_less_silica_eV": -0.115, "slab_gap_eV": 4.116, "highest_filled_state_shares": {"Si": 0.0, "O": 0.93, "Hf": 0.03, "Na": 0.0, "La": 0.04}, "lowest_empty_state_shares": {"Si": 0.15, "O": 0.64, "Hf": 0.02, "Na": 0.15, "La": 0.05}, "threshold_shift_V": -1.358, "largest_force_left_eV_per_angstrom": 0.078, "dopants": {"La": {"effective_coordination_number": 4.25, "oxygen_bond_angstrom": 2.402, "share_of_its_oxygens_on_Si": 0.21, "share_of_its_oxygens_on_Hf": 0.71}, "Na": {"effective_coordination_number": 3.45, "oxygen_bond_angstrom": 2.304, "share_of_its_oxygens_on_Si": 0.85, "share_of_its_oxygens_on_Hf": 0.23}}, "Si_O_Si_bridges": 46, "oxygens_on_one_Si": 5, "O_O_bonds": 0}, "structure_from_the_learned_potentials": {"cell_angstrom": [10.5, 10.5, 29.0], "elements": "Si Si O O O O O Si O O Si O O O Si O O O Si O O Si Si O O O O Si O O O O Si O Si O Si O Si O O O O O Si O Si Si Si O O Si Si O O O O O O Si O O O O O Si O Si Si O Si O O O O Hf O Hf Hf Hf O O O O O O Hf Hf Hf O O O Hf Hf Hf O O O O O Hf O O O O Hf Hf O O Hf O Hf O O O Hf Hf O O O Hf Hf O O Hf O Hf Hf O Hf O Hf O O O O O O O O O O O O O Na O O O La La O O La O La Na Na Na O", "tags": "0001110101000000110010010001101100011110110111111000000001011011000101102221221221121121121221121121222211112222121212121211112221221111111122221111111111111111", "positions_angstrom": [[7.484, 8.54, 6.265], [7.099, 0.85, 6.254], [1.597, 6.34, 5.923], [5.653, 0.881, 12.14], [5.613, 4.762, 12.186], [8.226, 0.426, 11.551], [4.735, 9.194, 8.932], [2.661, 7.216, 11.112], [6.748, 2.186, 5.387], [0.311, 0.584, 10.976], [2.865, 2.581, 6.39], [6.34, 3.605, 7.498], [8.898, 7.745, 6.312], [1.711, 3.65, 5.953], [1.023, 4.974, 6.564], [5.766, 0.5, 7.153], [3.126, 5.196, 13.121], [8.101, 4.778, 11.961], [5.43, 6.338, 6.028], [4.28, 2.982, 5.75], [6.901, 2.684, 10.808], [6.027, 9.98, 8.404], [9.657, 0.68, 8.084], [9.798, 2.862, 11.443], [5.428, 6.012, 7.644], [2.886, 7.628, 7.88], [1.308, 4.886, 8.166], [3.992, 4.621, 11.816], [1.534, 6.401, 10.339], [9.919, 5.189, 6.372], [6.557, 0.29, 9.665], [10.45, 4.971, 12.934], [6.574, 5.019, 8.28], [10.076, 2.051, 8.878], [5.82, 3.424, 5.957], [1.626, 2.804, 10.239], [6.844, 1.079, 11.038], [3.914, 3.021, 12.421], [2.696, 6.592, 13.897], [6.456, 7.503, 5.599], [3.836, 1.457, 10.329], [9.933, 5.066, 10.163], [7.07, 8.876, 7.813], [4.026, 6.388, 11.13], [6.788, 4.233, 11.243], [6.523, 5.06, 9.858], [9.671, 4.455, 11.668], [4.1, 1.502, 11.969], [9.488, 10.068, 10.86], [3.097, 2.569, 7.989], [2.08, 8.963, 5.793], [1.762, 10.338, 6.624], [2.645, 7.499, 6.275], [8.332, 1.097, 7.273], [2.472, 10.2, 8.068], [7.482, 9.965, 5.453], [10.321, 6.966, 8.323], [2.729, 8.666, 10.336], [4.007, 6.961, 5.586], [0.534, 5.822, 9.265], [3.123, 0.634, 12.895], [2.395, 1.121, 5.869], [9.311, 10.056, 9.209], [3.781, 4.121, 10.197], [0.201, 0.15, 6.953], [9.241, 6.435, 7.202], [7.943, 5.784, 7.893], [0.214, 2.089, 10.383], [3.154, 8.936, 8.801], [2.141, 7.564, 12.614], [3.113, 2.756, 9.615], [5.884, 4.93, 5.301], [5.653, 4.236, 21.683], [5.655, 7.737, 21.676], [8.18, 0.743, 21.877], [0.864, 7.748, 19.453], [8.178, 7.741, 21.874], [4.396, 0.736, 23.26], [5.649, 0.598, 19.364], [9.646, 4.239, 23.272], [2.926, 7.733, 21.867], [9.873, 6.316, 19.26], [1.435, 6.394, 14.873], [0.406, 0.749, 21.679], [8.914, 1.078, 19.001], [1.801, 5.87, 20.012], [4.398, 4.234, 23.265], [8.016, 2.459, 17.961], [3.051, 5.632, 18.065], [5.686, 2.488, 23.64], [6.701, 4.322, 17.785], [0.402, 4.237, 21.689], [9.646, 7.74, 23.261], [8.33, 5.907, 17.982], [0.35, 4.419, 19.574], [3.247, 2.482, 23.695], [1.623, 9.491, 20.106], [8.542, 2.346, 16.123], [0.438, 9.491, 23.623], [6.158, 1.549, 17.537], [1.815, 9.487, 22.156], [0.404, 7.735, 21.678], [2.93, 0.74, 21.869], [3.248, 9.484, 23.681], [2.083, 7.42, 17.843], [0.187, 0.395, 19.438], [5.719, 4.425, 19.628], [9.18, 3.989, 18.6], [8.497, 5.995, 23.693], [9.65, 0.741, 23.263], [5.657, 0.747, 21.681], [1.811, 2.487, 22.169], [4.127, 5.176, 16.46], [5.686, 9.488, 23.627], [7.126, 7.47, 17.852], [7.062, 5.989, 22.165], [2.54, 2.237, 18.353], [8.178, 4.24, 21.886], [1.515, 4.212, 17.89], [3.248, 5.99, 23.691], [5.981, 7.85, 19.392], [7.065, 9.491, 22.164], [1.238, 2.524, 19.987], [9.335, 6.21, 16.368], [2.705, 1.061, 14.871], [6.622, 2.55, 19.948], [4.395, 7.734, 23.255], [1.81, 5.984, 22.168], [8.499, 9.49, 23.692], [5.065, 3.379, 16.631], [0.437, 5.991, 23.639], [7.062, 2.491, 22.171], [4.595, 6.272, 19.196], [1.839, 9.876, 15.401], [6.859, 9.553, 20.098], [5.886, 3.1, 14.969], [7.029, 5.945, 20.034], [4.939, 9.292, 18.445], [10.138, 9.065, 18.543], [4.037, 3.773, 18.732], [8.499, 2.489, 23.699], [5.686, 5.988, 23.632], [0.438, 2.486, 23.642], [2.927, 4.236, 21.883], [1.174, 0.901, 17.843], [5.426, 5.454, 14.388], [9.803, 8.738, 11.591], [1.331, 2.454, 14.702], [3.976, 7.309, 14.539], [6.913, 0.887, 15.074], [10.12, 8.788, 16.208], [4.61, 0.12, 15.321], [8.49, 9.769, 15.36], [3.802, 8.796, 16.32], [3.807, 1.147, 19.342], [0.262, 4.284, 15.194], [1.548, 9.741, 12.239], [10.318, 7.162, 12.947], [5.796, 7.288, 10.104], [3.399, 2.244, 16.505]]}, "structure_after_r2SCAN": {"cell_angstrom": [10.5, 10.5, 29.0], "elements": "Si Si O O O O O Si O O Si O O O Si O O O Si O O Si Si O O O O Si O O O O Si O Si O Si O Si O O O O O Si O Si Si Si O O Si Si O O O O O O Si O O O O O Si O Si Si O Si O O O O Hf O Hf Hf Hf O O O O O O Hf Hf Hf O O O Hf Hf Hf O O O O O Hf O O O O Hf Hf O O Hf O Hf O O O Hf Hf O O O Hf Hf O O Hf O Hf Hf O Hf O Hf O O O O O O O O O O O O O Na O O O La La O O La O La Na Na Na O", "tags": "0001110101000000110010010001101100011110110111111000000001011011000101102221221221121121121221121121222211112222121212121211112221221111111122221111111111111111", "positions_angstrom": [[7.484, 8.54, 6.265], [7.099, 0.85, 6.254], [1.597, 6.34, 5.923], [5.725, 0.851, 12.064], [5.64, 4.728, 12.153], [8.29, 0.378, 11.534], [4.735, 9.194, 8.932], [2.682, 7.206, 11.096], [6.748, 2.186, 5.387], [0.37, 0.562, 10.95], [2.865, 2.581, 6.39], [6.34, 3.605, 7.498], [8.898, 7.745, 6.312], [1.711, 3.65, 5.953], [1.023, 4.974, 6.564], [5.766, 0.5, 7.153], [3.095, 5.123, 13.036], [8.138, 4.765, 11.954], [5.43, 6.338, 6.028], [4.28, 2.982, 5.75], [6.991, 2.669, 10.77], [6.027, 9.98, 8.404], [9.657, 0.68, 8.084], [9.826, 2.828, 11.445], [5.428, 6.012, 7.644], [2.886, 7.628, 7.88], [1.308, 4.886, 8.166], [4.02, 4.574, 11.773], [1.524, 6.4, 10.355], [9.919, 5.189, 6.372], [6.619, 0.293, 9.628], [10.533, 4.927, 12.895], [6.574, 5.019, 8.28], [10.076, 2.051, 8.878], [5.82, 3.424, 5.957], [1.648, 2.8, 10.235], [6.923, 1.064, 11.007], [3.981, 2.966, 12.363], [2.851, 6.56, 13.832], [6.456, 7.503, 5.599], [3.853, 1.413, 10.286], [9.942, 5.033, 10.144], [7.07, 8.876, 7.813], [4.036, 6.356, 11.084], [6.832, 4.207, 11.229], [6.551, 5.045, 9.855], [9.707, 4.429, 11.657], [4.176, 1.444, 11.918], [9.565, 10.032, 10.833], [3.097, 2.569, 7.989], [2.08, 8.963, 5.793], [1.762, 10.338, 6.624], [2.645, 7.499, 6.275], [8.332, 1.097, 7.273], [2.472, 10.2, 8.068], [7.482, 9.965, 5.453], [10.321, 6.966, 8.323], [2.727, 8.655, 10.324], [4.007, 6.961, 5.586], [0.538, 5.822, 9.268], [3.282, 0.525, 12.863], [2.395, 1.121, 5.869], [9.344, 10.035, 9.191], [3.824, 4.09, 10.153], [0.201, 0.15, 6.953], [9.241, 6.435, 7.202], [7.943, 5.784, 7.893], [0.246, 2.071, 10.373], [3.154, 8.936, 8.801], [2.238, 7.569, 12.613], [3.134, 2.727, 9.609], [5.884, 4.93, 5.301], [6.429, 3.963, 21.549], [6.431, 7.463, 21.542], [8.957, 0.47, 21.743], [1.611, 7.479, 19.338], [8.954, 7.468, 21.74], [5.172, 0.463, 23.126], [6.417, 0.335, 19.229], [10.422, 3.966, 23.138], [3.702, 7.46, 21.733], [10.631, 6.032, 19.131], [1.631, 6.42, 14.856], [1.182, 0.476, 21.545], [9.72, 0.788, 18.772], [2.563, 5.599, 19.889], [5.174, 3.961, 23.132], [8.767, 2.187, 17.821], [3.803, 5.372, 17.975], [6.462, 2.215, 23.506], [7.435, 4.051, 17.668], [1.178, 3.963, 21.555], [10.423, 7.466, 23.127], [9.005, 5.605, 17.958], [1.101, 4.15, 19.447], [4.023, 2.209, 23.561], [2.395, 9.214, 19.972], [9.232, 2.174, 15.947], [1.214, 9.218, 23.489], [6.912, 1.279, 17.365], [2.591, 9.214, 22.022], [1.18, 7.462, 21.545], [3.706, 0.466, 21.736], [4.024, 9.211, 23.547], [2.824, 7.141, 17.72], [0.989, 0.124, 19.284], [6.463, 4.149, 19.51], [9.936, 3.693, 18.475], [9.273, 5.721, 23.56], [10.426, 0.467, 23.13], [6.433, 0.473, 21.547], [2.587, 2.213, 22.035], [4.878, 4.961, 16.356], [6.462, 9.214, 23.494], [7.915, 7.245, 17.77], [7.839, 5.716, 22.032], [3.312, 2.012, 18.248], [8.954, 3.966, 21.752], [2.271, 3.956, 17.796], [4.024, 5.716, 23.558], [6.716, 7.607, 19.262], [7.841, 9.218, 22.03], [1.995, 2.245, 19.857], [9.871, 5.833, 16.261], [3.181, 0.837, 14.896], [7.412, 2.272, 19.794], [5.171, 7.461, 23.122], [2.586, 5.71, 22.034], [9.275, 9.217, 23.558], [5.804, 3.146, 16.48], [1.213, 5.718, 23.506], [7.838, 2.217, 22.037], [5.357, 6.002, 19.1], [2.353, 9.606, 15.346], [7.616, 9.287, 19.965], [6.554, 2.859, 14.788], [7.791, 5.66, 19.905], [5.679, 9.034, 18.31], [10.916, 8.793, 18.411], [4.794, 3.528, 18.602], [9.275, 2.216, 23.566], [6.462, 5.715, 23.498], [1.214, 2.213, 23.509], [3.703, 3.962, 21.749], [2.038, 0.605, 17.719], [5.729, 5.344, 14.3], [9.897, 8.699, 11.55], [1.792, 2.215, 14.798], [4.24, 7.113, 14.395], [7.573, 0.602, 14.94], [10.728, 8.349, 16.081], [5.128, -0.118, 15.163], [9.129, 9.447, 15.105], [4.363, 8.586, 16.231], [4.602, 0.935, 19.233], [0.593, 4.024, 15.083], [1.525, 9.758, 12.443], [10.335, 7.126, 12.952], [5.8, 7.269, 10.144], [4.108, 2.057, 16.373]]}, "run_times": ["melt and quench of 2 cells with the learned potential PET-MAD, 64 runs (160 atoms): 2,275 to 6,032 s each on 4 vCPUs (AMD EPYC, Intel Xeon).", "r²SCAN relaxation, 125 runs (160 atoms): 146 to 963 s each on 16 vCPUs (AMD EPYC, Intel Xeon).", "HSE06 single point, 4 runs (160 atoms): 442 to 851 s each on 16 vCPUs (AMD EPYC, Intel Xeon)."]}